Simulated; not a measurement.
{"formula": "YFe2CP", "space_group": "Cmcm", "property": "band gap", "method": {"name": "HSE06, without phonons or spin–orbit coupling", "program": "dft", "known_error": "In our tests HSE06 closed several narrow gaps, of up to 0.3 eV, and an optical one of 0.75 eV. A zero can also be false where the real crystal has a lower symmetry."}, "notes": ["The run keeps the crystal's symmetry, so it could miss a gap that needs orbitals or charges to order.", "The remaining notes are on the crystal's structure and ground state.", "r²SCAN puts the magnetic metals Cr, Fe and Co too low in energy beside many of their compounds, so one that has been made can seem unstable, most of all where that element is among its competing phases.", "r²SCAN can give a metal moments that are too large, or that the real one lacks, and can choose the wrong order."], "structure": {"cell": {"a": 3.582, "b": 10.696, "c": 6.936}, "sites": [["Y", "4c", 0, 0.4595, 0.25], ["Fe", "8f", 0, 0.1671, 0.0547], ["C", "4a", 0, 0, 0], ["P", "4c", 0, 0.7349, 0.25]], "relaxed_in": "r²SCAN", "starting_structure": "a calculated one from the Alexandria database"}, "values": {"band_gap_eV": 0.0}, "ground_state": {"method": "r²SCAN", "program": "dft", "energy_above_hull_meV_per_atom": 115, "band_gap_eV": 0.0, "magnetic_order": "antiferromagnetic"}, "notes_on_the_results": {"notes": ["The valence and conduction bands overlap, by at least 0.11 eV."]}, "run_times": {"this_property": ["HSE06 single point with band energies (20 atoms, 72 k-points, bands at 10 k-points, spin-polarised): 2.4 min on 16 vCPUs (AMD EPYC).", "HSE06 single point (20 atoms, 72 k-points, spin-polarised): 99 s on 16 vCPUs (AMD EPYC).", "Together these used 65 vCPU-minutes."]}}